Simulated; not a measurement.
{"formula": "Rb2TlInF6", "space_group": "R-3", "property": "band gap", "method": {"name": "HSE06, without phonons or spin–orbit coupling, but for the values that name the coupling", "program": "dft"}, "notes": ["The change that spin–orbit coupling makes to the gap is from HSE06 made self-consistent with it.", "In our tests on five halides of Tl or Pb, HSE06's gap with the coupling was 0.4 to 1.0 eV narrower than the measured one.", "Coordinates of k are in the reciprocal axes of the conventional cell."], "values": {"band_gap_eV": 5.47, "gap_type": "indirect", "valence_top_at": "zone-boundary point k = (0, 0.5, 1)", "conduction_bottom_at": "zone-boundary point k = (0, 0, 1.5)", "least_direct_gap_eV": 5.87, "least_direct_gap_at": "zone-boundary point k = (0, 0, 1.5)", "band_gap_with_spin_orbit_eV": 5.33, "least_direct_gap_with_spin_orbit_eV": 5.73}, "structure": {"cell": {"a": 6.683, "c": 15.383}, "sites": [["Rb", "6c", 0, 0, 0.2581], ["Tl", "3a", 0, 0, 0], ["In", "3b", 0, 0, 0.5], ["F", "18f", 0.0541, 0.2769, 0.5785]], "relaxed_in": "r²SCAN", "starting_structure": "a calculated one from the Alexandria database"}, "ground_state": {"method": "r²SCAN", "program": "dft", "energy_above_hull_meV_per_atom": 3, "band_gap_eV": 4.71, "band_gap_with_spin_orbit_eV": 4.56, "magnetic_order": "none"}, "notes_on_the_results": {"on_the_method": {"known_error": "In our tests on ten ionic halides to which it gave 4 to 6 eV, HSE06 was 1.1 to 2.6 eV narrower than the measured band gap."}}, "run_times": {"this_property": ["HSE06 single point with band energies, 2 runs (10 atoms, 3×3×3 k-mesh): 10 s (bands at 4 k-points) and 12 s (bands at 2 k-points) on 16 vCPUs (Intel Xeon).", "HSE06+SOC single point with band energies (10 atoms, 3×3×3 k-mesh, bands at 2 k-points): 98 s on 16 vCPUs (Intel Xeon).", "Together these used 32 vCPU-minutes."]}}